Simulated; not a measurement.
{"formula": "Pb9O4Br10", "space_group": "P4/n", "property": "spin–orbit splittings at the band edges", "method": {"name": "r²SCAN with spin–orbit coupling", "program": "dft", "known_error": "In our tests on 11 semiconductors with no atom heavier than tellurium, r²SCAN's split-off energies were typically 5% under the measured ones (in Carrier and Wei, arXiv:cond-mat/0403409), while its gaps are usually too narrow, and its spin splittings have had only one test against measurement (Sakano et al., arXiv:1205.3005)."}, "notes": ["The bands, and so the gap, were made self-consistent with spin–orbit coupling, with no atom moved.", "The crystal has an inversion, which with time reversal keeps every level twofold, so no band's spins are split.", "Coordinates of k are in the reciprocal axes of the conventional cell.", "The remaining notes are on the crystal's structure and ground state.", "The gap in r²SCAN+rVV10 is typically 20 to 30% too narrow, by our tests.", "With spin–orbit coupling a gap in r²SCAN+rVV10 is usually too narrow, so it needn't be nearer the real one than the gap without."], "caution": "The crystal's structure or ground state is in some doubt; see the notes after the results.", "values": {"r²SCAN_gap_without_the_coupling_eV": 3.14, "r²SCAN_gap_with_the_coupling_eV": 2.56, "valence_top_at": "near k = (0.5, 0.42, 0.5)", "conduction_bottom_at": "Γ", "valence_spin_splitting_meV": 0, "valence_spin_splitting_coefficient_α_eV_Å": 0, "conduction_spin_splitting_meV": 0, "conduction_spin_splitting_coefficient_α_eV_Å": 0}, "structure": {"origin_choice": 2, "cell": {"a": 12.263, "c": 8.308}, "sites": [["Pb", "2c", 0.25, 0.25, 0.2173], ["Pb", "8g", 0.0081, 0.6778, 0.1881], ["Pb", "8g", 0.1093, 0.6977, 0.6462], ["O", "8g", 0.1403, 0.7063, 0.3739], ["Br", "2a", 0.25, 0.75, 0], ["Br", "2c", 0.25, 0.25, 0.8821], ["Br", "8g", 0.0421, 0.1228, 0.1253], ["Br", "8g", 0.0657, 0.1283, 0.5806]], "relaxed_in": "r²SCAN+rVV10", "starting_structure": "a calculated one from the Materials Project"}, "ground_state": {"method": "r²SCAN+rVV10", "program": "dft", "energy_above_hull_meV_per_atom": 0, "magnetic_order": "none"}, "notes_on_the_results": {"notes": ["Without the coupling, neither edge is a threefold level that lies clear of the other bands, so no split-off energy is given.", "The remaining notes are on the crystal's structure and ground state.", "The ground state's band edges weren't searched for again with spin–orbit coupling, so its gap with that may be too wide."]}, "run_times": {"this_property": ["r²SCAN single point (46 atoms, 8 k-points): 28 s on 4 vCPUs (AMD EPYC).", "r²SCAN single point (46 atoms, 45 k-points): 13 s on 16 vCPUs (AMD EPYC).", "r²SCAN single point with band energies, 2 runs (46 atoms, 8 k-points): 27 s (bands at 20 k-points) and 43 s (bands at 36 k-points) on 16 vCPUs (AMD EPYC).", "r²SCAN+SOC single point with band energies (46 atoms, 8 k-points, with a search for the band edges over many further k-points): 74 s on 16 vCPUs (AMD EPYC).", "Together these used 44 vCPU-minutes."]}}